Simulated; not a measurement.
{"formula": "SrGa2O4", "space_group": "P2_1/c", "property": "point defect", "of": {"defect": "Li on Sr's site", "site": ["Sr", "4e", 0.4639, 0.7374, 0.151]}, "method": {"name": "DD-RSH-CAM supercell at one k-point, with the atoms held where r²SCAN left them after a search in PBEsol, and corrected for its size", "program": "VASP 6.6.1, with our DFT code for the band gap and the permittivities, and pydefect 0.10.1 for the correction", "known_error": "Four deep acceptors' levels were 0.4 to 1.2 eV deeper than measured."}, "notes": ["Only the nearest neighbours are listed, so longer bonds may be left out.", "In our tests on nine oxides of Zn, Cd or main-group metals, DD-RSH-CAM's gap was always wider than the measured one, by 0.7 eV on average. So this gap may be too wide, and levels may lie nearer one edge or both than is given.", "The remaining notes are on the crystal's structure and ground state.", "The gap in r²SCAN is typically 20 to 30% too narrow, by our tests."], "caution": "Some of these results are doubtful; see the notes after them.", "values": {"host_band_gap_eV": 6.94, "stable_charges": null, "transition_levels": [{"charges": "+2/0", "above_valence_band_eV": null, "below_conduction_band_eV": null}, {"charges": "0/-1", "above_valence_band_eV": 2.59, "below_conduction_band_eV": 4.35}]}, "structure": {"cell": {"a": 8.387, "b": 8.99, "c": 10.687, "beta": 93.98}, "sites": [["Sr", "4e", 0.0041, 0.2119, 0.3692], ["Sr", "4e", 0.4639, 0.7374, 0.151], ["Ga", "4e", 0.1777, 0.0559, 0.1402], ["Ga", "4e", 0.2201, 0.5645, 0.3697], ["Ga", "4e", 0.2945, 0.1078, 0.6206], ["Ga", "4e", 0.3043, 0.5948, 0.8901], ["O", "4e", 0.0212, 0.0114, 0.8203], ["O", "4e", 0.1524, 0.2439, 0.076], ["O", "4e", 0.2173, 0.5647, 0.0419], ["O", "4e", 0.2261, 0.7495, 0.2926], ["O", "4e", 0.2594, 0.5859, 0.5395], ["O", "4e", 0.2829, 0.0792, 0.2983], ["O", "4e", 0.3516, 0.0585, 0.7859], ["O", "4e", 0.4903, 0.161, 0.5669]], "relaxed_in": "r²SCAN", "starting_structure": "a calculated one from the Materials Project"}, "ground_state": {"method": "r²SCAN", "program": "our DFT code", "energy_above_hull_meV_per_atom": 0, "magnetic_order": "none"}, "notes_on_the_results": {"notes": ["Charges from +3 to −1 were calculated, in a supercell of 112 atoms whose images lie 12.3 Å apart. There, at one mean-value k-point, away from Γ, VASP relaxed 20 defect structures with PBEsol, and then, with r²SCAN, the best at each charge that the defect held. A relaxation stops, often at its first step in the second functional, once it is predicted to gain under 4 meV more in the first or 8 meV in the second, and that gain is counted. One that runs out of steps may have up to 50 meV left. The size correction (after Kumagai and Oba) uses a static permittivity of 8.4 to 11.0 by axis. Of two sites it is on the one that is lowest at a charge of −1, by 0.25 eV in PBEsol. Its other charges were started only there, and on another site its levels may differ.", "VASP then ran DD-RSH-CAM on five of the defect's structures and on the perfect cell, with the atoms held. Those are the states that were stable in r²SCAN or might become so, and the hybrid hasn't tested any other charge. The valence-band top is the perfect cell's highest level, moved by r²SCAN's step from its k-point to the true top, and the gap of 6.9 eV is DD-RSH-CAM's by our DFT code. DD-RSH-CAM's share of exact exchange falls from 100% at short range to 32% at long range, which is the inverse of the crystal's electronic permittivity, and is half way between at 0.4 Å.", "The study in r²SCAN has these doubts. The closed shell at a charge of +1 came out unstable beside a stable open one, from whose structure it wasn't started. So a lower form or spin of it may have been missed, and its energy and levels aren't settled. By this method a hole also traps itself in the perfect crystal, by 1.20 eV, so no more than the rest of its depth binds it to the defect. The hybrid ran only on its structures, so a level beside a charge of +1 isn't settled here either.", "As the Fermi level rises through the gap, the defect's charge seems to go from +2 to 0, then −1. (+2/0) isn't settled, and came out 2.04 eV above the valence-band top and 4.90 eV below the conduction-band bottom. It takes more than one electron at once (negative U), and there the charge +1 lies 0.59 eV higher. (0/−1) lies 2.59 eV above the valence-band top and 4.35 eV below the conduction-band bottom.", "Counting from the valence-band top, the study from r²SCAN's energies, in HSE06's gap of 4.9 eV, has (+2/0) unsettled at 0.43 eV; (0/−1) at 1.70 eV. That puts (0/−1) 3.23 eV below HSE06's conduction-band bottom. That study's energy at a charge of 0 isn't plain r²SCAN's, whose self-interaction tends to spread a carrier. The trapped hole's energy is taken from its orbital, as calculated in the same structure without that carrier. Not all of that study's levels are settled.", "At a charge of −1, it has 3 O at 2.01 to 2.05 Å, where Sr had 6 O at 2.46 to 2.78 Å (of which 3 O are now 3.12 to 3.50 Å away), and lies 1.0 Å off the site. At a charge of 0, with one unpaired electron and 91% of the atoms' spin on two O, it has 3 O at 2.04 Å, where Sr had 6 O at 2.46 to 2.78 Å (of which 3 O are now 3.10 to 3.50 Å away), and lies 1.0 Å off the site. At a charge of +2, with one unpaired electron and 93% of the atoms' spin on two O, it has 4 O at 2.05 to 2.62 Å, where Sr had 6 O at 2.46 to 2.78 Å (of which 2 O are now 2.88 to 3.17 Å away), and lies 0.5 Å off the site, and 2 Ga atoms have moved 1.1 to 1.2 Å off their sites, and two O have formed a bond of 1.36 Å.", "At a charge of +2, DD-RSH-CAM leaves a force of 3.0 eV/Å, net of any in the perfect cell, on an atom, so that state might gain up to some tenths of an eV by relaxing. With self-interaction taken out, the study in r²SCAN traps a hole 1.70 eV from the valence-band top, at a charge of 0. Methods can differ by half an eV or more on such a carrier, even on one structure."]}, "run_times": {"this_property": ["Our DFT code, r²SCAN DFPT permittivity and Born charges with their ground state (56 atoms, 12 k-points, further k-points of its own for the field's response): 93 s on 16 vCPUs (AMD EPYC).", "Our DFT code, RPA@r²SCAN dielectric matrix at one q-point with its ground state (56 atoms, 1 k-point, 3,353 empty bands, 100 eV screening cutoff): 3.3 min on 16 vCPUs (AMD EPYC).", "Our DFT code, DD-RSH-CAM single point (56 atoms, 8 k-points): 4.0 min on 32 vCPUs (AMD EPYC).", "Our DFT code, r²SCAN single point (56 atoms, 12 k-points): 14 s on 16 vCPUs (AMD EPYC).", "Our DFT code, HSE06 single point (56 atoms, 8 k-points): 3.0 min on 32 vCPUs (AMD EPYC).", "Our DFT code, r²SCAN single point with band energies (56 atoms, 30 k-points, bands at 4 k-points): 21 s on 16 vCPUs (AMD EPYC).", "Our DFT code, r²SCAN DFPT Γ-point phonons, permittivity and Born charges with their ground state (56 atoms, 12 k-points, further k-points of its own for the field's response): 7.0 min on 16 vCPUs (AMD EPYC).", "pydefect, finite-size charge corrections, 35 runs: 2 to 3 s each on 4 vCPUs, summing to 82 s.", "Its runs, timed or not, include those on the perfect crystal, and the semilocal search for the defect's structures."]}}